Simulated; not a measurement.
{"formula": "K3Na3CaI8", "space_group": "R-3m", "property": "relaxed structure and formation energy", "method": {"name": "r²SCAN+rVV10", "program": "our DFT code"}, "notes": ["A learned potential took the relaxation's first steps, and DFT finished it. No distortion of lower symmetry was looked for, except any that an order of spins or orbitals brings, so the crystal may be unstable against one.", "The values with spin–orbit coupling rest on a further run, with no atom moved. All the others leave it out. In our tests on six compounds, our DFT code and VASP differed by 0.01 eV per atom on average in the coupling's effect on the formation energy.", "The hull is built from a list of measured and predicted phases of these elements, in the same method. Most of those were relaxed by a learned potential and then loosely by DFT, which in a few left the potential's cell as it was.", "A label such as I1 counts that element's sites, in the structure's order.", "The formation energy is relative to bcc K, bcc Na, fcc Ca and solid I₂.", "Our list of phases has no other structure of this formula, so none was compared.", "The gap of a halide in r²SCAN+rVV10 is typically 25 to 35% too narrow, by our tests.", "With spin–orbit coupling a gap in r²SCAN+rVV10 is usually too narrow, so it needn't be nearer the real one than the gap without."], "values": {"formation_energy_eV_per_atom": -1.627, "energy_above_hull_meV_per_atom": 13, "cohesive_energy_eV_per_atom": 2.96, "band_gap_eV": 4.53, "gap_is_direct": true, "least_direct_gap_eV": 4.53, "density_g_per_cm3": 3.48, "volume_Å3_per_atom": 39.46, "magnetic_order": "none", "formation_energy_with_spin_orbit_eV_per_atom": -1.611, "band_gap_with_spin_orbit_eV": 4.21, "least_direct_gap_with_spin_orbit_eV": 4.21, "dimensions_of_bonding": 3, "is_polar": false, "nearest_neighbours_Å": {"Ca–I": 3.16, "Na–I": 3.22, "K–I": 3.46}, "neighbours": {"K": "6 I at 3.46 Å [KI₆ octahedron, angles 82 to 98°]", "Na": "6 I at 3.22 Å [NaI₆ octahedron, angles 86 to 94°]", "Ca": "6 I at 3.16 Å [CaI₆ octahedron]", "I1": "3 Na at 3.22 Å and 3 K at 3.46 Å", "I2": "1 Ca at 3.16 Å, 2 Na at 3.22 Å and 2 K at 3.46 Å"}, "lowest_mixture_of_other_formulas": [{"formula": "NaI", "space_group": "Fm-3m", "share_of_atoms": 0.4, "formation_energy_eV_per_atom": -1.472, "structure_is_from": "the Materials Project"}, {"formula": "KCaI3", "space_group": "Cmcm", "share_of_atoms": 0.333, "formation_energy_eV_per_atom": -1.798, "structure_is_from": "the Materials Project"}, {"formula": "KI", "space_group": "Fm-3m", "share_of_atoms": 0.267, "formation_energy_eV_per_atom": -1.693, "structure_is_from": "the Materials Project"}], "energy_above_that_mixture_meV_per_atom": 13}, "structure": {"cell": {"a": 9.251, "c": 23.962}, "sites": [["K", "9d", 0.5, 0, 0.5], ["Na", "9e", 0.5, 0, 0], ["Ca", "3a", 0, 0, 0], ["I", "6c", 0, 0, 0.2584], ["I", "18h", 0.1635, 0.8365, 0.0735]], "relaxed_in": "r²SCAN+rVV10", "before_relaxation": {"source": "a calculated one from the Alexandria database", "space_group": "R-3m", "cell": {"a": 9.448, "c": 24.578}, "sites": [["K", "9d", 0.5, 0, 0.5], ["Na", "9e", 0.5, 0, 0], ["Ca", "3a", 0, 0, 0], ["I", "6c", 0, 0, 0.2586], ["I", "18h", 0.1609, 0.8391, 0.0724]]}}, "notes_on_the_results": {"notes": ["Through its 6 I, Na shares edges with 4 Na and 2 Ca. Through its 6 I, Ca shares edges with 6 Na. That count leaves out K.", "No moments survive from a start with parallel spins.", "The band gap is direct, at Γ."], "on_the_method": {"known_error": "On compounds with a large volume per atom in our tests, it missed measured formation enthalpies by 0.06 eV per atom and volumes by 1.7% on average. Its competing phases and elements may have used any of our builds. Put on one zero, their energies agreed within 0.13 meV per atom in nine of ten, but about one magnetic run in fifty ended in another state."}}, "run_times": {"relaxation_and_ground_state": ["The learned potential PET-MAD, first guess at the structure, which DFT may not use (15 atoms): 8 s on 4 vCPUs (Intel Xeon).", "Our DFT code, r²SCAN+rVV10 single point, 2 runs (15 atoms, 16 k-points): 10 s and 19 s (spin-polarised) on 4 vCPUs (Intel Xeon).", "Our DFT code, r²SCAN+rVV10 relaxation, 2 runs (15 atoms): 7 s (4×4×4 k-mesh, 2 steps) and 9 s (16 k-points, 5 steps) on 16 vCPUs (Intel Xeon).", "Our DFT code, r²SCAN+rVV10 single point with band energies (15 atoms, 16 k-points, bands at 26 k-points): 5 s on 16 vCPUs (AMD EPYC).", "Our DFT code, r²SCAN+rVV10 single point with band energies (15 atoms, 16 k-points, bands at 3 k-points): 11 s on 4 vCPUs (Intel Xeon).", "Our DFT code, r²SCAN+rVV10+SOC single point with band energies, 2 runs (15 atoms, 16 k-points): 11 s (bands at 7 k-points) and 11 s (with a search for the band edges over many further k-points) on 16 vCPUs (Intel Xeon).", "Together these used 15 vCPU-minutes."]}}